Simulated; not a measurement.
{"formula": "Hf2TiN2", "space_group": "Pnma", "property": "optical response and colour of a metal", "method": {"name": "r²SCAN", "program": "dft", "known_error": "In our tests on 21 metals, its reflectance near 633 nm missed the measured one by 4 percentage points in the median, but by 19 to 28 in copper, TiN and AuAl₂, and in an earlier test by 38 in VN."}, "notes": ["The spectrum is that of independent particles, without local fields or spin–orbit coupling. The free electrons' damping isn't calculated, but taken as 0.1 eV. The transitions between bands are smeared by 0.1 eV, and their lifetimes, which would smooth peaks and dips, are left out.", "A reflectance is a flat surface's at normal incidence, and the colour is that of its mirror reflection in daylight. They and ε are means over polarisations. The film is free-standing and has that mean ε, and the sunlight is AM1.5G. The sphere is far smaller than the wavelength, and a value for a range is a mean over photon energy.", "The lowest plasmon is taken as the first energy at which ε₁ rises through zero with an ε₂ under 2, or under 5 if that zero is sharp. The strongest peak of energy loss can lie far higher. Over 8 eV ε₁ often grazes zero, so the plasmon can be many eV wide, and another zero could have counted. Its energy hasn't been tested against measurement."], "structure": {"cell": {"a": 6.133, "b": 4.629, "c": 9.153}, "sites": [["Hf", "4c", 0.0685, 0.25, 0.2267], ["Hf", "4c", 0.1584, 0.25, 0.568], ["Ti", "4c", 0.1726, 0.25, 0.8938], ["N", "4c", 0.3602, 0.25, 0.0777], ["N", "4c", 0.4149, 0.25, 0.744]], "relaxed_in": "r²SCAN", "starting_structure": "a calculated one from the Alexandria database"}, "values": {"unscreened_plasma_energy_of_free_electrons_eV": 3.0, "least_unscreened_plasma_energy_over_polarisations_eV": 2.3, "polarisation_of_plasmon_and_onset": "along c", "lowest_plasmon_eV": 18.03, "interband_onset_eV": null, "reflectance_percent": {"450 nm": 45, "550 nm": 50, "633 nm": 56, "650 nm": 57}, "permittivity_at_633_nm": {"ε1": -3.2, "ε2": 18}, "interband_ε2": {"0.5 eV": 54, "0.75 eV": 35, "1 eV": 31, "1.25 eV": 29, "1.5 eV": 27, "2 eV": 17, "3 eV": 11, "5 eV": 5.9}, "plasmonic_quality_−ε1/ε2_at_633_nm": 0.17, "colour_CIELAB": {"L*": 77, "a*": 2, "b*": 6, "C*": 6}, "sunlight_absorbed_by_an_opaque_piece_percent": 45, "daylight_through_a_10_nm_film_percent": 29, "width_of_hyperbolic_range_eV": 0.0, "absorption_of_a_small_sphere_in_water_um2_per_um3": {"400 to 700 nm": 19, "700 to 1350 nm": 5.1}, "mean_interband_ε2_from_800_to_2500_nm": 33}, "ground_state": {"method": "r²SCAN", "program": "dft", "energy_above_hull_meV_per_atom": 27, "magnetic_order": "none"}, "notes_on_the_results": {"notes": ["The free electrons' plasma energy is 3.00 eV (3.2 along a, 2.3 along b and 3.4 along c). The plasmon is given for light polarised along c, where the crystal conducts best. That polarisation's ε₁ first rises through zero at 0.95 eV, but with an ε₂ of 23 that is too damped to count as a plasmon. The lowest zero that is sharp, or has little loss, is the plasmon at 18.03 eV.", "For light polarised along c, the ε₂ of the transitions between bands is already over 1 at 0.3 eV, the lowest energy that is looked at, so no onset is given. A clear window, in which it stays under 1 just above the plasmon, is looked for only where the plasmon lies under 5 eV.", "At 633 nm, depending on the polarisation, it reflects 57% along a, 56% along b and 54% along c, a contrast of 3 points.", "The absorption of a small sphere of it in water has no strong, clear peak between 0.5 and 5 eV, but rises to 44 μm² per μm³ by 5 eV. The sphere's plasmon needs ε₁ near −3.5 and a small ε₂.", "From 6.89 eV to 8 eV, the highest that is looked at, ε₁ is negative for one polarisation and positive for another, and that is the widest of several such stretches. But to count as hyperbolic it has to be larger in size than ε₂ in both, and no such range is 0.05 eV wide. Within that stretch it comes nearest at 7.99 eV, where ε is −0.36 + 6.4i along a, 1.1 + 6.0i along b and 0.24 + 5.9i along c."]}, "run_times": {"this_property": ["r²SCAN single point with independent-particle optics (20 atoms, 240 k-points, 120-point k-mesh for the optics, 292 bands, k·p interpolation between the k-points): 67 s on 16 vCPUs (AMD EPYC)."]}}